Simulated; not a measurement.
{"formula": "C22H32N2O5", "space_group": "P1", "property": "relaxed structure and formation energy", "method": {"name": "r²SCAN+rVV10", "program": "dft", "known_error": "On molecular and organic crystals with hydrogen in our tests, none with a Hubbard U, it put 14 formation energies 0.1 eV per atom below their measured enthalpies, and made volumes 5% too small, on average. Its competing phases and elements may have used any of our builds. Put on one zero, their energies agreed within 0.13 meV per atom in nine of ten, but about one magnetic run in fifty ended in another state."}, "notes": ["The hull is built from a list of measured and predicted phases of these elements, in the same method. Most of those were relaxed by a learned potential and then loosely by DFT, which in a few left the potential's cell as it was.", "The formation energy leaves out zero-point energy, which matters with so much hydrogen, and in our tests those of compounds rich in N–H bonds lay 0.06 to 0.19 eV per atom below their measured enthalpies.", "The cohesive energy is relative to free atoms, and not to free molecules.", "An organic compound can lie far above the hull and still keep, since its bonds change only over high barriers.", "The groups are judged by their atoms' distances, and leave out bonds to metals.", "A label such as C1 counts that element's sites, in the structure's order.", "The formation energy is relative to graphite, H₂ molecules, O₂ molecules and N₂ molecules.", "Our list of phases has no other structure of this formula, so none was compared.", "In a crystal of molecules, the gap in r²SCAN+rVV10 was typically 35 to 45% narrower than by G₀W₀ in our tests."], "values": {"formation_energy_eV_per_atom": -0.274, "energy_above_hull_meV_per_atom": 123, "cohesive_energy_eV_per_atom": 4.67, "band_gap_eV": 4.49, "gap_is_direct": false, "least_direct_gap_eV": 4.52, "density_g_per_cm3": 1.29, "volume_Å3_per_atom": 8.55, "magnetic_order": "none", "covalent_groups_of_non_metals_per_formula_unit": {"C22H32N2O5": 1}, "dimensions_of_bonding": 0, "is_polar": true, "nearest_neighbours_Å": {"H–N": 1.01, "C–H": 1.08, "C–O": 1.21, "C–C": 1.39}, "neighbours": {"C1, C10, C11 and C13": "3 H at 1.09 Å and 1 C at 1.52 Å", "C2": "2 H at 1.09 Å (109° apart), 1 O at 1.46 Å and 1 C at 1.50 Å (O–C–C 106°)", "C3": "2 H at 1.09 Å (108° apart), 1 N at 1.45 Å and 1 C at 1.53 Å (N–C–C 112°)", "C4 and C17": "1 H at 1.09 to 1.10 Å and 3 C at 1.51 to 1.55 Å", "C5, C14 and C18": "2 H at 1.09 to 1.10 Å (107 to 108° apart) and 2 C at 1.53 to 1.55 Å (C–C–C 102 to 104°)", "C6, C7, C15, C16 and C21": "1 H at 1.08 to 1.09 Å and 2 C at 1.39 to 1.40 Å (C–C–C 120°)", "C8": "2 O at 1.23 and 1.34 Å and 1 N at 1.34 Å", "C9": "1 O at 1.47 Å and 3 C at 1.52 Å", "C12": "1 H at 1.10 Å, 1 N at 1.45 Å and 2 C at 1.52 and 1.53 Å", "C19": "2 O at 1.21 and 1.33 Å (124° apart) and 1 C at 1.53 Å", "C20": "1 O at 1.24 Å, 1 N at 1.35 Å (O–C–N 121°) and 1 C at 1.51 Å", "C22": "3 C (1 at 1.39, 1 at 1.40 and 1 at 1.50 Å)", "H1, H2, H3, H4, H5, H6, H7, H8, H9, H10, H11, H12, H14, H15, H16, H17, H18, H19, H20, H21, H22, H23, H24, H26, H27, H28, H29, H30, H31 and H32": "1 C at 1.08 to 1.10 Å", "H13 and H25": "1 N at 1.01 to 1.02 Å, facing 1 O at 1.83 to 1.92 Å (N–H···O 151 to 178°)", "O1 and O4": "2 C at 1.33 to 1.47 Å (117 to 121° apart)", "O2, O3 and O5": "1 C at 1.21 to 1.24 Å", "N1 and N2": "1 H at 1.01 to 1.02 Å and 2 C at 1.34 to 1.45 Å (C–N–C 120 to 121°)"}, "lowest_mixture_of_other_formulas": [{"formula": "CH4", "space_group": "I-43m", "share_of_atoms": 0.328, "formation_energy_eV_per_atom": -0.258, "structure_is_from": "the Materials Project"}, {"formula": "C", "share_of_atoms": 0.295}, {"formula": "NH3·H2O", "space_group": "Pbca", "share_of_atoms": 0.23, "formation_energy_eV_per_atom": -0.675}, {"formula": "H2O", "space_group": "R-3", "share_of_atoms": 0.147, "formation_energy_eV_per_atom": -1.067, "structure_is_from": "the Materials Project"}], "energy_above_that_mixture_meV_per_atom": 123}, "structure": {"cell": {"a": 4.985, "b": 10.019, "c": 10.757, "alpha": 92.17, "beta": 95.56, "gamma": 102.3}, "sites": [["C", "1a", 0, 0, 0], ["C", "1a", 0.0126, 0.4412, 0.2967], ["C", "1a", 0.04, 0.5845, 0.9263], ["C", "1a", 0.0541, 0.5915, 0.7853], ["C", "1a", 0.0815, 0.7386, 0.7434], ["C", "1a", 0.0798, 0.8218, 0.3619], ["C", "1a", 0.135, 0.6915, 0.364], ["C", "1a", 0.163, 0.3661, 0.9645], ["C", "1a", 0.2146, 0.131, 0.9906], ["C", "1a", 0.3598, 0.1205, 0.8737], ["C", "1a", 0.4078, 0.1632, 0.1115], ["C", "1a", 0.6106, 0.1909, 0.4926], ["C", "1a", 0.6772, 0.0659, 0.5542], ["C", "1a", 0.6809, 0.6081, 0.6221], ["C", "1a", 0.691, 0.7381, 0.2078], ["C", "1a", 0.7452, 0.6079, 0.21], ["C", "1a", 0.7872, 0.5076, 0.7105], ["C", "1a", 0.7879, 0.7465, 0.6938], ["C", "1a", 0.8193, 0.2451, 0.4014], ["C", "1a", 0.8278, 0.3835, 0.6369], ["C", "1a", 0.8574, 0.8453, 0.2841], ["C", "1a", 0.9674, 0.5835, 0.2886], ["H", "1a", 0.1021, 0.9158, 0.0196], ["H", "1a", 0.1744, 0.8154, 0.8189], ["H", "1a", 0.2143, 0.4388, 0.3453], ["H", "1a", 0.2092, 0.9054, 0.4213], ["H", "1a", 0.2097, 0.1081, 0.7907], ["H", "1a", 0.2372, 0.6378, 0.9766], ["H", "1a", 0.213, 0.7551, 0.6671], ["H", "1a", 0.2287, 0.549, 0.7626], ["H", "1a", 0.3094, 0.6732, 0.4242], ["H", "1a", 0.2902, 0.1796, 0.1892], ["H", "1a", 0.4497, 0.0303, 0.8766], ["H", "1a", 0.4084, 0.1636, 0.437], ["H", "1a", 0.4084, 0.3214, 0.5942], ["H", "1a", 0.5028, 0.0765, 0.1308], ["H", "1a", 0.5242, 0.209, 0.8651], ["H", "1a", 0.4569, 0.5794, 0.6005], ["H", "1a", 0.5724, 0.2529, 0.1059], ["H", "1a", 0.5182, 0.0257, 0.6143], ["H", "1a", 0.5166, 0.7562, 0.1474], ["H", "1a", 0.6149, 0.5246, 0.1502], ["H", "1a", 0.6297, 0.473, 0.7734], ["H", "1a", 0.687, -0.0137, 0.4839], ["H", "1a", 0.6651, 0.7553, 0.7717], ["H", "1a", 0.7735, 0.6076, 0.5339], ["H", "1a", 0.7732, 0.4002, 0.9647], ["H", "1a", 0.7801, 0.8329, 0.6358], ["H", "1a", 0.8171, 0.9474, 0.2835], ["H", "1a", 0.8763, 0.0939, 0.6111], ["H", "1a", 0.8645, 0.9738, 0.9126], ["H", "1a", 0.8764, 0.0119, 0.0761], ["H", "1a", 0.879, 0.6337, 0.956], ["H", "1a", 0.9897, 0.3869, 0.2051], ["O", "1a", 0.0449, 0.2345, 0.9779], ["O", "1a", 0.0578, 0.3625, 0.6197], ["O", "1a", 0.4095, 0.4112, 0.9563], ["O", "1a", 0.8, 0.3701, 0.3693], ["O", "1a", 0.9741, 0.181, 0.3593], ["N", "1a", 0.5948, 0.2993, 0.5832], ["N", "1a", 0.9758, 0.4448, 0.9637]], "relaxed_in": "r²SCAN+rVV10", "before_relaxation": {"source": "a measured one from the Crystallography Open Database", "space_group": "P1", "cell": {"a": 5.041, "b": 10.187, "c": 10.943, "alpha": 92.56, "beta": 95.52, "gamma": 101.11}, "sites": [["C", "1a", 0, 0, 0], ["C", "1a", 0.0013, 0.4275, 0.2902], ["C", "1a", 0.0506, 0.5742, 0.9242], ["C", "1a", 0.069, 0.5833, 0.786], ["C", "1a", 0.0987, 0.7295, 0.7484], ["C", "1a", 0.1016, 0.8036, 0.3589], ["C", "1a", 0.1425, 0.6715, 0.3593], ["C", "1a", 0.171, 0.3581, 0.9636], ["C", "1a", 0.2149, 0.1252, 0.9903], ["C", "1a", 0.3556, 0.1115, 0.8744], ["C", "1a", 0.4102, 0.1544, 0.1079], ["C", "1a", 0.6242, 0.1931, 0.4947], ["C", "1a", 0.6938, 0.0706, 0.556], ["C", "1a", 0.7068, 0.6077, 0.6242], ["C", "1a", 0.7177, 0.7346, 0.21], ["C", "1a", 0.7563, 0.6038, 0.2104], ["C", "1a", 0.8065, 0.5055, 0.7098], ["C", "1a", 0.8125, 0.7416, 0.6975], ["C", "1a", 0.8227, 0.2413, 0.4009], ["C", "1a", 0.8458, 0.3828, 0.6348], ["C", "1a", 0.8907, 0.8339, 0.2848], ["C", "1a", 0.9681, 0.5704, 0.2853], ["H", "1a", 0.0886, 0.9237, 0.0145], ["H", "1a", 0.1663, 0.7936, 0.8204], ["H", "1a", 0.1874, 0.4232, 0.3257], ["H", "1a", 0.2206, 0.8722, 0.4103], ["H", "1a", 0.2237, 0.1069, 0.8017], ["H", "1a", 0.2264, 0.6192, 0.9695], ["H", "1a", 0.226, 0.747, 0.6849], ["H", "1a", 0.2282, 0.5461, 0.7629], ["H", "1a", 0.2903, 0.6509, 0.4104], ["H", "1a", 0.3091, 0.1693, 0.1777], ["H", "1a", 0.4303, 0.0295, 0.875], ["H", "1a", 0.439, 0.1653, 0.4487], ["H", "1a", 0.4539, 0.3212, 0.5937], ["H", "1a", 0.4988, 0.0779, 0.1216], ["H", "1a", 0.5032, 0.1893, 0.872], ["H", "1a", 0.5059, 0.5891, 0.6086], ["H", "1a", 0.5484, 0.2347, 0.1], ["H", "1a", 0.5553, 0.0374, 0.6102], ["H", "1a", 0.5718, 0.756, 0.1582], ["H", "1a", 0.6362, 0.536, 0.1587], ["H", "1a", 0.6662, 0.4767, 0.767], ["H", "1a", 0.6988, 0.0002, 0.4927], ["H", "1a", 0.6994, 0.7536, 0.7647], ["H", "1a", 0.7846, 0.6062, 0.5446], ["H", "1a", 0.8134, 0.3968, 0.9557], ["H", "1a", 0.8169, 0.8176, 0.6439], ["H", "1a", 0.8631, 0.9236, 0.2848], ["H", "1a", 0.872, 0.0956, 0.6044], ["H", "1a", 0.8782, 0.9817, 0.9232], ["H", "1a", 0.8948, 0.014, 0.0685], ["H", "1a", 0.9092, 0.6223, 0.9487], ["H", "1a", 0.9683, 0.3822, 0.2066], ["O", "1a", 0.0515, 0.2301, 0.9789], ["O", "1a", 0.0702, 0.3603, 0.6166], ["O", "1a", 0.4131, 0.3986, 0.9576], ["O", "1a", 0.8003, 0.364, 0.3681], ["O", "1a", 0.9707, 0.1757, 0.3587], ["N", "1a", 0.6142, 0.3026, 0.5839], ["N", "1a", 0.9854, 0.4363, 0.9588]]}}, "measured": ["Measured at 100 K: a = 5.041 Å, b = 10.187 Å, c = 10.943 Å, α = 92.56°, β = 95.52° and γ = 101.11° (Journal of Organic Chemistry, 2013; COD 4028836). The relaxed volume is 4.8% smaller. In the measured cell, the relaxed fractional coordinates put every atom but H within 0.15 Å of its measured place, and every H within 0.30 Å. A measured place of H is often rough, above all where it was found with X-rays, which hardly see H and put it too near the atom that it is bonded to."], "notes_on_the_results": {"notes": ["DFT reaches this structure both by itself and after a learned potential has taken the relaxation's first steps. No distortion of lower symmetry was looked for, except any that an order of spins or orbitals brings, so the crystal may be unstable against one.", "The strongest bonds, judged by their lengths, form separate C₂₂H₃₂O₅N₂ groups, and the shortest contact between those is H–O at 1.83 Å. Between atoms other than H it is O–N at 2.76 Å.", "No moments survive from a start with parallel spins.", "The band gap is indirect, from the zone-boundary point k = (0.5, 0, −0.5) to the zone-boundary point k = (0, 0, 0.5). The least direct gap lies at the zone-boundary point k = (0, 0, 0.5). Here k is in the reciprocal axes of the conventional cell."]}, "run_times": {"relaxation_and_ground_state": ["The learned potential PET-MAD, first guess at the structure, which DFT may not use (61 atoms): 79 s on 4 vCPUs (AMD EPYC).", "r²SCAN+rVV10 single point, 2 runs (61 atoms, spin-polarised): 11 s (20 k-points) and 20 s (16 k-points) on 16 vCPUs.", "r²SCAN+rVV10 relaxation, 4 runs (61 atoms): from 11 s (20 k-points, 2 steps) to 60 s (16 k-points, 14 steps) on 16 vCPUs (Intel Xeon), summing to 2.9 min.", "r²SCAN+rVV10 single point with band energies, 3 runs (61 atoms, 20 k-points): from 36 s (bands at 15 k-points) to 81 s (bands at 93 k-points) on 16 vCPUs (Intel Xeon), summing to 2.7 min.", "Together these used 1.7 vCPU-hours."]}}